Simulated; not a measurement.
{"formula": "Mg2SeS", "space_group": "R-3m", "property": "point defect", "of": {"defect": "S vacancy"}, "method": {"name": "r²SCAN supercell at one k-point, searched from several starting structures in PBEsol, corrected for its size, and set against HSE06's band edges", "program": "VASP 6.6.1, with our DFT code for the band edges and the permittivity, and pydefect 0.10.1 for the correction", "known_error": "Seven anion vacancies' levels were 0.6 eV from measured ones on average; formation energies were 0.5 eV off for Schottky and Frenkel pairs, nearly all in halides, and a like calculation of neutral oxygen vacancies was 0.8 eV off."}, "notes": ["Charges from +2 to −2 were calculated, in a supercell of 48 atoms whose images lie 10.0 Å apart. There, at one mean-value k-point, away from Γ, VASP relaxed twelve defect structures with PBEsol, and then, with r²SCAN, the best at each charge that the defect held. A relaxation stops, often at its first step in the second functional, once it is predicted to gain under 4 meV more in the first or 8 meV in the second, and that gain is counted. One that runs out of steps may have up to 50 meV left. The size correction (after Kumagai and Oba) uses a static permittivity of 15.9 to 16.1 by axis.", "Aligned by the mean electrostatic potential, HSE06's valence-band top lies 0.35 eV below r²SCAN's, and its conduction-band bottom 0.08 eV below r²SCAN's, whose gap is 2.62 eV with the supercell's settings. Unless it is said below, a deep level stays put while those edges move, so its depth changes by that edge's shift.", "The remaining notes are on the crystal's structure and ground state.", "The gap in r²SCAN is typically 20 to 30% too narrow, by our tests."], "caution": "Some of these results are doubtful; see the notes after them.", "structure": {"cell": {"a": 3.775, "c": 18.497}, "sites": [["Mg", "6c", 0, 0, 0.2469], ["Se", "3a", 0, 0, 0], ["S", "3b", 0, 0, 0.5]], "relaxed_in": "r²SCAN", "starting_structure": "a calculated one from the Alexandria database"}, "values": {"host_band_gap_eV": 2.89, "stable_charges": [2, 1, 0], "transition_levels": [{"charges": "+2/+1", "above_valence_band_eV": 1.76, "below_conduction_band_eV": 1.14}, {"charges": "+1/0", "above_valence_band_eV": 2.08, "below_conduction_band_eV": 0.81}], "formation_energy_with_fermi_level_at_valence_band_top_eV": {"+2": -2.33, "+1": -0.58, "0": 1.5, "-1": 4.81}, "formation_energy_with_fermi_level_in_mid_gap_eV": 0.56, "growth_for_these_energies": {"favours_the_defect": "most", "chemical_potentials_from_elements_at_0_K_eV": {"S": -3.35}, "in_equilibrium_with": ["the phases into which the crystal would decompose, in its place", "elemental Mg", "solid MgS from the Materials Project"]}, "opposite_growth": {"chemical_potentials_from_elements_at_0_K_eV": {"S": -0.44}, "in_equilibrium_with": ["the phases into which the crystal would decompose, in its place", "solid MgS from the Materials Project", "solid MgSe from the Materials Project", "solid MgSe₂ from the Materials Project"], "adds_to_formation_energy_eV": 2.91}, "unpaired_electrons": {"+2": 0, "+1": 1, "0": 0}, "capture_of_a_carrier": {"charge_before": 1, "captures": "hole", "zero_phonon_line_eV": 1.76, "relaxation_energy_eV": 0.81, "mean_phonon_energy_meV": 32, "huang_rhys_factor": 25.1, "classical_barrier_to_nonradiative_capture_eV": 0.28, "emission_peak_if_radiative_eV": 0.95, "emission_width_at_300_K_eV": 0.51}}, "ground_state": {"method": "r²SCAN", "program": "our DFT code", "energy_above_hull_meV_per_atom": 19, "magnetic_order": "none"}, "notes_on_the_results": {"notes": ["No negative state was found to be stable in the gap (though the crossing (0/−1) lies only 0.42 eV inside the conduction band).", "At a charge of +2, its 6 nearest Mg (at first 2.64 Å away) move about 0.3 Å outwards. At a charge of +1, with one unpaired electron, its 6 nearest Mg (at first 2.64 Å away) move about 0.15 Å outwards. At a charge of 0, its 6 nearest Mg (at first 2.64 Å away) move about 0.05 Å inwards.", "These energies put the crystal 19 meV per atom above its competing phases of other formulas, which is within the functional's error, so it is taken as level with them, which narrows the chemical potentials' range or fixes them.", "At a charge of +1 the defect can capture a hole from the valence-band top, which frees 1.76 eV. The atoms then move, by 2.8 amu^½ Å in mass-weighted distance, and give 0.81 eV to phonons, so the emission peaks at 0.95 eV. Of that relaxation, 0.30 eV is the correction for the cell's size, mostly for the ions' polarisation beyond it. The motion and its forces are only those within the cell. By the forces that set off that motion, the phonons' mean energy is 32 meV, and so the Huang–Rhys factor is 25. That makes the band 0.38 eV wide at half its height in the cold, and 0.51 eV at 300 K. The two states' parabolas cross 0.28 eV up, which is the classical barrier to capture without light. Any error in HSE06's gap passes into these energies. Stiff modes rule the phonons' mean energy, so the Huang–Rhys factor is a lower bound. In our tests in GaN, this method's emission peaks were 0.15 to 0.9 eV too low.", "With the Fermi level at the valence-band top, the formation energy is 8.50 eV at a charge of −2. By these runs that charge is never stable, and in a larger cell the defect may not keep it.", "With the Fermi level less than 1.17 eV above the valence-band top its energy is below zero, so it would form until it had pushed the Fermi level back.", "HSE06 often makes so wide a gap too narrow, by a few tenths of an eV or, in the widest, by over 2 eV, so levels may lie further from one edge or both than is given, and one just inside the true gap may be missed. The edges' error also passes into the formation energies of charged states, and of those with a shallow or localised carrier."]}, "run_times": {"this_property": ["Our DFT code, r²SCAN single point (4 atoms, 108 k-points): 4 s on 4 vCPUs (Intel Xeon).", "Our DFT code, HSE06 single point (4 atoms, 108 k-points): 10 s on 16 vCPUs (Intel Xeon).", "Our DFT code, r²SCAN single point with band energies (4 atoms, 256 k-points, bands at 4 k-points): 6 s on 4 vCPUs (Intel Xeon).", "Our DFT code, r²SCAN DFPT Γ-point phonons, permittivity and Born charges with their ground state (4 atoms, 108 k-points, further k-points of its own for the field's response): 18 s on 4 vCPUs (AMD EPYC).", "pydefect, finite-size charge corrections, 15 runs: 2 to 3 s each on 4 vCPUs (AMD EPYC), summing to 31 s.", "Its runs, timed or not, include those on the perfect crystal, and any on an element, but not those behind its hull of competing phases."]}}